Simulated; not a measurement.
{"formula": "K2U(BO3)2", "space_group": "R-3m", "property": "relaxed structure and formation energy", "method": {"name": "r²SCAN+U (U = 1 eV on uranium)", "program": "dft", "known_error": "On oxides and halides of Ce and uranium in our tests, it missed measured formation enthalpies by 0.04 eV per atom on average."}, "notes": ["A learned potential took the relaxation's first steps, and DFT finished it. No distortion of lower symmetry was looked for, except any that an order of spins or orbitals brings, so the crystal may be unstable against one.", "The values with spin–orbit coupling rest on a further run, with no atom moved and the spins started along c. All the others leave it out.", "The hull is built from a list of measured and predicted phases of these elements, in the same method. Most of those were relaxed by a learned potential and then loosely by DFT, which in a few left the potential's cell as it was.", "The energies of the metals with a U, and of O₂, F₂ and Cl₂, each have a shift that is fitted to measured formation enthalpies.", "Our list of phases has no other structure of this formula, so none was compared.", "The moments on uranium are the spins alone, without the orbital moment, which opposes the spin and is usually as large or larger. The real moments on uranium, and their order, may be quite different, or they may vanish.", "Uranium has no stable isotope, so this crystal is radioactive.", "The formation energy isn't corrected for spin–orbit coupling.", "In our tests on UO₂, CeO₂ and CeF₃, the gap in r²SCAN+U was about 1 to 3 eV too narrow (against the measured gaps in Chen and Kaltsoyannis, J. Phys. Chem. C 126, 11426, 2022; Lukens et al., Chemical Science, 2023; and Itoh et al., Journal of Luminescence, 2009).", "r²SCAN+U can choose the wrong magnetic order, or give one to a crystal that really has none."], "caution": "Some of these results are doubtful; see the notes after them.", "structure": {"cell": {"a": 5.481, "c": 18.057}, "sites": [["K", "6c", 0, 0, 0.2085], ["U", "3a", 0, 0, 0], ["B", "6c", 0, 0, 0.4094], ["O", "18h", 0.1452, 0.8548, 0.5906]], "relaxed_in": "r²SCAN+U (U = 1 eV on uranium)", "before_relaxation": {"source": "a calculated one from the Alexandria database", "space_group": "R-3m", "cell": {"a": 5.52, "c": 18.422}, "sites": [["K", "6c", 0, 0, 0.2098], ["U", "3a", 0, 0, 0], ["B", "6c", 0, 0, 0.407], ["O", "18h", 0.1453, 0.8547, 0.5929]]}}, "values": {"formation_energy_eV_per_atom": -2.837, "energy_above_hull_meV_per_atom": 19, "band_gap_eV": 1.61, "gap_is_direct": false, "least_direct_gap_eV": 1.77, "density_g_per_cm3": 4.6, "volume_Å3_per_atom": 14.24, "magnetic_order": "ferromagnetic", "kind_of_order_is_decided_in_this_method": false, "net_moment_μB_per_formula_unit": 2.0, "band_gap_with_spin_orbit_eV": 1.55, "dimensions_of_bonding": 3, "is_polar": false, "nearest_neighbours_Å": {"B–O": 1.38, "U–O": 2.25, "K–O": 2.89}, "neighbours": {"K": "9 O (6 at 2.89 and 3 at 2.98 Å)", "U": "6 O at 2.25 Å [UO₆ octahedron, angles 87 to 93°]", "B": "3 O at 1.38 Å", "O": "1 B at 1.38 Å, 1 U at 2.25 Å and 3 K (2 at 2.89 and 1 at 2.98 Å)"}, "shortest_distances_of_other_pairs_Å": {"K–B": 3.29, "K–K": 3.51, "K–U": 3.76}, "lowest_mixture_of_other_formulas": [{"formula": "KBO2", "space_group": "R-3c", "share_of_atoms": 0.727, "formation_energy_eV_per_atom": -2.541, "structure_is_from": "the Materials Project"}, {"formula": "UO2", "space_group": "Cmce", "share_of_atoms": 0.273, "formation_energy_eV_per_atom": -3.696, "structure_is_from": "our own calculations"}], "energy_above_that_mixture_meV_per_atom": 19}, "notes_on_the_results": {"notes": ["Another state ties with parallel spins, which are shown by convention.", "The lowest orders that were compared lie within 1 meV per magnetic atom of each other, so in this method the crystal would order only below about 10 K, if at all, unless other pairs of spins couple more strongly.", "Through its 6 O, U shares corners with 6 B. Through its 3 O, B shares corners with 3 U. That count leaves out K.", "The formation energy is relative to bcc K, uranium's fitted energy, α-rhombohedral B and O₂'s fitted energy.", "The magnetic order is undecided, since the lowest states are too close to rank with confidence.", "The gap depends on the order: in r²SCAN+U and on the same k-points, another state, with opposed spins and no net moment, has a gap that is 0.23 eV wider.", "An order of the f orbitals strains the crystal by up to 0.4% and shifts atoms by up to 0.03 Å, which is averaged out in the structure that is given.", "Occupations of the f shells' natural orbitals, out of 1 for each spin, with U = 1 eV on uranium: U, majority 1.00 × 2, 0.12 × 2, 0.08, 0.05, 0.04 and minority 0.09 × 3, 0.05, 0.04, 0.03, 0.00. These 5f orbitals are found without spin–orbit coupling, which would mix them, so the real states are combinations of them.", "The electrons with a U may settle in several states, and this is the lowest that a search found in this cell. The orbitals with a U have less symmetry than the starting structure, and the atoms were free to follow.", "The band gap is indirect, from the zone-boundary point k = (0.5, 0, 0.5) to the zone-boundary point k = (0, 0, 1.5). Both edges of the gap belong to the majority spin. The least direct gap within one spin lies at the zone-boundary point k = (0, 0, 1.5). Here k is in the reciprocal axes of the conventional cell."]}, "run_times": {"relaxation_and_ground_state": ["The learned potential PET-OMat, first guess at the structure, which DFT may not use (11 atoms): 12 s on 4 vCPUs (AMD EPYC).", "r²SCAN+U single point, 16 runs: from 12 s (11 atoms, 45 k-points, light settings) to 84 s (11 atoms, 108 k-points, spin-polarised) on 4 vCPUs (Intel Xeon), summing to 8.8 min.", "r²SCAN+U single point, 2 runs (22 atoms, 24 k-points, spin-polarised, light settings): 12 s each on 16 vCPUs (Intel Xeon).", "r²SCAN+U search for the lowest filling of the orbitals, 3 runs (11 atoms, spin-polarised, light settings): from 27 s (18 k-points) to 94 s (16 k-points) on 4 vCPUs (Intel Xeon), summing to 2.9 min.", "r²SCAN+U relaxation, 6 runs (spin-polarised): from 59 s (11 atoms, 288 k-points, 2 steps) to 3.7 min (22 atoms, 144 k-points, 2 steps) on 16 vCPUs (Intel Xeon), summing to 13 min.", "r²SCAN+U single point with band energies, 3 runs (11 atoms, 288 k-points, spin-polarised): from 32 s (bands at 11 k-points) to 34 s (bands at 43 k-points) on 16 vCPUs (Intel Xeon), summing to 99 s.", "r²SCAN+U single point with band energies (11 atoms, 45 k-points, bands at 14 k-points, spin-polarised): 49 s on 4 vCPUs (Intel Xeon).", "r²SCAN+U+SOC single point with band energies (11 atoms, 45 k-points, bands at 14 k-points): 40 s on 16 vCPUs (Intel Xeon).", "Together these used 5.0 vCPU-hours."]}}